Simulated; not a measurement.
{"formula": "Mg3Mn2O8", "space_group": "Cmce", "property": "Bader charges", "method": {"name": "r²SCAN+U (U = 1.7 eV on Mn), with Bader's analysis of the density", "program": "our DFT code", "known_error": "In our tests on over 100 crystals, our DFT code's and VASP's mean charges of an element differed by 0.01 e in the median, and by about 0.3 e at most, in perchlorates, where our DFT code's match a calculation with all the electrons."}, "notes": ["Sites are numbered by element in the order of the structure's list, and are given only where an element's atoms differ by 0.05 e or more.", "A Bader charge is not an oxidation state: in a salt it's usually smaller, and in an alloy it also counts how the atoms share the space.", "Our own script averages the atoms' charges, and gives any maximum of the density on a bond between two like atoms of a non-metal or metalloid to those atoms.", "The remaining notes are on the crystal's structure and ground state.", "In our tests on oxides, the gap in r²SCAN with a U missed measured ones by 0.5 eV on average, and was about as often too wide as too narrow.", "r²SCAN+U can choose the wrong magnetic order, or give one to a crystal that really has none."], "values": {"mean_charges_e": {"Mg": 1.76, "Mn": 2.03, "O": -1.17}, "charges_of_unlike_sites_e": {"O1": -1.31, "O2": -1.15, "O3": -1.11}, "mean_basin_volumes_Å3": {"Mg": 4.6, "Mn": 7.5, "O": 13.9}}, "structure": {"cell": {"a": 6.03, "b": 11.301, "c": 8.221}, "sites": [["Mg", "4a", 0, 0, 0], ["Mg", "8e", 0.25, 0.1367, 0.25], ["Mn", "8f", 0, 0.12, 0.6202], ["O", "8f", 0, 0.0039, 0.2472], ["O", "8f", 0, 0.2467, 0.7281], ["O", "16g", 0.2278, 0.1187, 0.5029]], "relaxed_in": "r²SCAN+U (U = 1.7 eV on Mn)", "starting_structure": "a guess, made by putting other elements into another crystal's structure, and relaxing or resizing it with learned potentials"}, "ground_state": {"method": "r²SCAN+U", "program": "our DFT code", "energy_above_hull_meV_per_atom": 205, "magnetic_order": "antiferromagnetic"}, "run_times": {"this_property": ["Our DFT code, r²SCAN+U single point with Bader charges (52 atoms, 72 k-points, spin-polarised): 96 s on 16 vCPUs (AMD EPYC)."]}}